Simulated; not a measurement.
{"formula": "BaAg2GaTe4", "space_group": "I-42m", "property": "electric field gradients and quadrupole couplings", "method": {"name": "r²SCAN+rVV10", "program": "dft", "known_error": "In our tests on 74 crystals, 83 quadrupole couplings of various elements lay typically 10% from the measured ones, and within 25% four times in five, though small ones can be far off."}, "notes": ["The gradients are for atoms at rest. Vzz is the tensor's principal value of largest size. A coupling is the size of eQVzz/h, for the isotope's tabulated quadrupole moment Q (Stone, IAEA, INDC(NDS)-0833, 2021).", "Spin–orbit coupling is left out, which can move the gradients at and beside Te. In our tests it moved some heavy elements' by next to nothing, and Bi's in Bi₂Se₃ by over half."], "caution": "Some of these results are doubtful; see the notes after them.", "structure": {"cell": {"a": 7.615, "c": 8.569}, "sites": [["Ag", "4d", 0, 0.5, 0.25], ["Ba", "2a", 0, 0, 0], ["Ga", "2b", 0, 0, 0.5], ["Te", "8i", 0.2016, 0.2016, 0.3303]], "relaxed_in": "r²SCAN+rVV10", "starting_structure": "a calculated one from the Alexandria database"}, "values": {"sites": {"Ag": {"Vzz_1e21_V_per_m2": 8.3, "asymmetry": 0.0}, "Ba": {"Vzz_1e21_V_per_m2": -1.27, "asymmetry": 0.0, "isotope": "137Ba", "quadrupole_coupling_size_MHz": 7.26, "highest_NQR_line_MHz": 3.63}, "Ga": {"Vzz_1e21_V_per_m2": 1.36, "asymmetry": 0.0, "Vzz_axis": "along c", "isotope": "69Ga", "quadrupole_coupling_size_MHz": 5.64, "highest_NQR_line_MHz": 2.82}, "Te": {"Vzz_1e21_V_per_m2": -38.0, "asymmetry": 0.03}}}, "ground_state": {"method": "r²SCAN+rVV10", "program": "dft", "energy_above_hull_meV_per_atom": 45, "magnetic_order": "none"}, "notes_on_the_results": {"notes": ["By Löwdin's projections, Ga's p orbital along the axis of Vzz holds 0.64 electrons, and the two across it 0.66 each on average. These counts move charge from anions to cations, so they compare only between sites with like neighbours, and to about 0.03 electron. In our tests an imbalance of under 0.2 electron followed the gradient poorly.", "At Ag, Ba and Te, a coarser mesh of k-points may change the gradient by up to a quarter, or by 0.04 × 10²¹ V/m² where it is small."]}, "run_times": {"this_property": ["r²SCAN+rVV10 single point with electric field gradients, 2 runs (8 atoms): 16 s (720 k-points) and 29 s (12×12×12 k-mesh) on 16 vCPUs (AMD EPYC).", "r²SCAN+rVV10 single point (8 atoms, 7×7×7 k-mesh): 40 s on 4 vCPUs (AMD EPYC).", "Together these used 15 vCPU-minutes."]}}